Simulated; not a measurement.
{"stack_from_the_bottom_up": "Rh(111) | 1 atomic plane of Mo(110) | Rh(111)", "subject": "The electrical resistance and the adhesion of a thin crystalline layer between two conductors, as at the floor of a via in a chip's wiring.", "series": ["Conductors on both sides of 1 atomic plane of Mo(110) (what changes is the conductor, and with it the match of the lattices)", "Films of Mo(110) between two crystals of Rh(111) (what changes is the film's thickness)"], "method": {"structure": "Plane-wave PAW r²SCAN in our DFT code, at 0 K, with a smooth cutoff centred on 450 eV and no spin–orbit coupling. The slab has 65 atoms and 37 Å², with vacuum beyond it and a dipole correction. Its crystals share one plane lattice, at which each bulk was relaxed along the normal. Each lead's outer planes keep that bulk's spacing, and the upper ones move as one block. The rest was relaxed with 22 k-points in the plane and 0.2 eV of Gaussian smearing, without spin.", "search": "The learned potentials PET-MAD-XS and PET-MAD proposed forms, in 360 relaxations and short anneals. Those varied each crystal's translation and twin, and the number of each lead's atoms at its face (by whole formula units), which come from or go to its bulk. 2 of 2 independent searches ended within 0.01 J/m² of PET-MAD's lowest. r²SCAN relaxed 6 forms, and the lowest that kept both leads' crystals whole is given. The faces, their terminations and orientation, and the repeat were chosen, and not searched. The interfaces were kept sharp, so mixing and reaction weren't tried.", "resistance": "Landauer transmission at zero bias between two semi-infinite perfect crystals, from plane-wave PAW DFT in our DFT code, in r²SCAN, PBEsol and LAK (the meta-GGA of Lebeda, Aschebrock and Kümmel), all on one structure. The junction's potential comes from a slab of 125 atoms, with about 15 Å or more of each crystal, k-points that span 38 Å or more, a Gaussian smearing of 0.1 eV and no search for lower electronic states. Each crystal's potential comes from a bulk run of its own. The plane waves fade out smoothly around 450 eV in r²SCAN, 360 eV in PBEsol and 570 eV in LAK. The conductance per area, G, is averaged over the electrons' energies at 300 K, with the atoms at rest, and is summed over 128 inequivalent k-points in r²SCAN, on a fixed mesh of 18×14. With G₁ and G₂ the perfect crystals' ballistic conductances, the specific resistance is 1/G − (1/G₁ + 1/G₂)/2, a formula that takes the arriving electrons' directions to be randomised. 1 fΩ m² is 10⁻¹⁵ Ω m².", "adhesion": "The work of adhesion parts two materials. A bare lead is left with a perfect, pure face, for which any atoms come from or go to its bulk, and a film stays on its other side. The stack has the same layers from both ends, so only its upper side was parted. Each half keeps the stack's plane lattice, and was shaken and relaxed by r²SCAN, with no search for reconstructions. The energies are single points with 46 k-points and 0.15 eV of smearing, extrapolated to none, each with a search for lower electronic states, which tries other magnetic orders in r²SCAN only. PBEsol and RPBE use r²SCAN's structures, scaled evenly to their own mean volume of the two leads."}, "checks_and_errors": {"resistance": "This method missed its lab check. On sharp joins of 27 pairs of elemental metals, the main method differed from the resistances measured in cold, mostly sputtered multilayers by a factor of 1.8 on average, with 16 too high, and several off by over threefold. A magnet counted by a quarter of the sum of its two spins' resistances. Without the 4 pairs that mix most in those samples the mean factor was 1.6. Where two pairs' measurements differ by over 75%, it ordered them rightly 83% of the time. Through a layer of h-BN it was many orders of magnitude under the one measurement, whose transferred sheet may not have been in clean contact. We found no usable measurement for a conducting liner, a residue or a compound's join. As a second code, SIESTA with TBtrans repeated 88 of our smaller junctions in PBEsol, on the same structures and by the same formula. Of those, 53 had a liner or residue, and 81 were drawn at random. It gave no result on 2 more. It hadn't finished 2 more. Our DFT code's whole resistance differed from SIESTA's by a median 1.9%, and by at most 17%.", "adhesion": "Works of adhesion missed our lab check, on 12 similar pairs, nearly all with Cu. Clean cells at 0 K differed from the measurements, most of which were made hot, by 99% of their size on average (10 too high).", "our_tests_of_these_stacks": "In 12 stacks, longer leads with refined k-points moved the resistance by under 4%, but by 9% through graphene. In eight, denser k-points moved the work by under 1%. Relaxing 4 Å more of each lead moved the work by up to 3%, and the resistance by up to 4% in six joins and by 5, 9 and 21% through three crystalline films. In 11 such stacks drawn at random, a search of twice the effort from another seed found a form over 0.01 J/m² lower once, by 0.08 J/m². The match matters more: Mo(001) | TiN(001) | Mo(001) had about three times the resistance and twice the adhesion with Mo[100] along TiN[110], atom for atom, as with their cube axes aligned, at 8:9 cells.", "limits": "The film has no vacancies or grain boundaries, and its atoms are at rest, so it lacks a real film's own resistivity, and its resistance needn't rise with its thickness. A real liner is often amorphous, off its formula or oxidised. A small repeat has no widely spaced misfit dislocations, and fixes the crystals' orientation and strain."}, "layers_in_r²SCAN": {"lower Rh": {"crystal": "fcc", "surface_cells": 6, "principal_strains_in_the_plane_percent": [-0.8, -1.4], "strain_along_the_normal_percent": 0.6}, "Mo": {"crystal": "bcc", "surface_cells": 5, "principal_strains_in_the_plane_percent": [3.0, 1.6], "height_from_its_lowest_atom_to_its_highest_A": 0.0, "mean_and_largest_distance_of_an_atom_from_its_crystal's_site_A": [0.89, 1.07], "least_angle_between_its_closest_rows_and_those_of_the_crystal_below_deg": 19}, "upper Rh": {"crystal": "fcc", "surface_cells": 6, "principal_strains_in_the_plane_percent": [-0.8, -1.4], "strain_along_the_normal_percent": 0.6, "least_angle_between_its_closest_rows_and_those_of_the_crystal_below_deg": 19, "orientation": "the lower lead's, turned by 180° about the normal"}, "atoms_added_to_the_lower_and_the_upper_lead's_perfect_face": [0, 0]}, "resistance": {"by_method": {"r²SCAN": {"specific_resistance_fOhm_m2": 0.832, "conductance_per_fOhm_m2": 0.7821, "perfect_crystal's_ballistic_conductance_per_fOhm_m2": 2.24, "percent_of_channels_reflected": 65.1, "change_in_the_resistance_on_every_other_k_point_percent": 0.1}, "PBEsol": {"specific_resistance_fOhm_m2": 0.798, "conductance_per_fOhm_m2": 0.8019, "perfect_crystal's_ballistic_conductance_per_fOhm_m2": 2.22, "percent_of_channels_reflected": 64.0, "change_in_the_resistance_on_every_other_k_point_percent": 0.1}, "LAK": {"specific_resistance_fOhm_m2": 0.886, "conductance_per_fOhm_m2": 0.7532, "perfect_crystal's_ballistic_conductance_per_fOhm_m2": 2.26, "percent_of_channels_reflected": 66.7, "change_in_the_resistance_on_every_other_k_point_percent": 0.3}}, "range_across_methods_as_percent_of_their_mean": 10.5, "what_it_adds_to_a_via_of_10_by_10_nm_in_r²SCAN_ohm": 8.32}, "adhesion": {"Mo | upper Rh": {"work_of_adhesion_J_m2": {"r²SCAN": 5.7, "PBEsol": 5.96, "RPBE": 4.87}, "work_functions_of_the_parted_faces_in_r²SCAN_eV": {"lower half": 4.94, "upper half": 5.17}}}, "with_copper_for_comparison": {"Cu(111) | 1 atomic plane of Mo(110) | Cu(111)": {"specific_resistance_fOhm_m2": {"r²SCAN": 0.566, "PBEsol": 0.572, "LAK": 0.561}, "work_of_adhesion_J_m2": {"r²SCAN": 3.84, "PBEsol": 4.08, "RPBE": 3.08}}}, "bonds_and_charges_in_r²SCAN": {"lower Rh | Mo": {"spacing_of_the_two_first_layers_A": 2.16, "their_ranges_of_heights_A": [0.03, 0.0], "pairs_of_the_two_materials": {"Rh-Mo": {"shortest_A": 2.62, "within_3.44_A": {"per_nm2": 40.9, "mean_A": 2.66}}}, "atoms_at_the_interface": {"lower Rh": {"Rh": {"atoms": 6, "mean_bader_charge_e": -0.25, "mean_hirshfeld_moment_muB": -0.01}}, "Mo": {"Mo": {"atoms": 5, "mean_bader_charge_e": 0.63, "mean_hirshfeld_moment_muB": 0.01}}}}, "Mo | upper Rh": {"spacing_of_the_two_first_layers_A": 2.16, "their_ranges_of_heights_A": [0.0, 0.03], "pairs_of_the_two_materials": {"Mo-Rh": {"shortest_A": 2.62, "within_3.44_A": {"per_nm2": 40.9, "mean_A": 2.66}}}, "atoms_at_the_interface": {"Mo": {"Mo": {"atoms": 5, "mean_bader_charge_e": 0.63, "mean_hirshfeld_moment_muB": 0.01}}, "upper Rh": {"Rh": {"atoms": 6, "mean_bader_charge_e": -0.25, "mean_hirshfeld_moment_muB": -0.01}}}}, "the leads' deeper relaxed planes": {"lower Rh": {"Rh": {"atoms": 12, "mean_bader_charge_e": -0.01, "mean_hirshfeld_moment_muB": -0.05}}, "upper Rh": {"Rh": {"atoms": 12, "mean_bader_charge_e": -0.01, "mean_hirshfeld_moment_muB": -0.05}}}, "net_bader_charge_e_per_nm2": {"lower Rh": -4.3, "Mo": 8.6, "upper Rh": -4.3}}, "notes": ["The Mo is partly rebuilt, with its atoms 0.9 Å from its crystal's sites on average, and up to 1.1 Å.", "r²SCAN found moments of up to 0.3 μB in the stack, 0.3 μB in the lower half and 0.4 μB in the upper half, counting the slab's far faces. The other methods' single points lost them, so those moments may be an artefact of r²SCAN."], "structure": {"about": "The relaxed slab. Its first 12 atoms and its next 12 are perfect crystal, which the lower and the upper lead continue.", "cell_A": [[5.3249, 0.0, 0.0], [1.3708, 6.894, 0.0], [0.0, 0.0, 36.0]], "atoms_A": [["Rh", 5.33, 3.057, 8.708], ["Rh", 4.012, 5.355, 8.708], ["Rh", 1.324, 0.759, 8.708], ["Rh", 2.668, 3.057, 8.708], ["Rh", 1.35, 5.355, 8.708], ["Rh", 3.986, 0.759, 8.708], ["Rh", 4.001, 3.821, 6.5], ["Rh", 2.683, 6.119, 6.5], ["Rh", 5.319, 1.523, 6.5], ["Rh", 1.338, 3.821, 6.5], ["Rh", 5.345, 6.119, 6.5], ["Rh", 2.656, 1.523, 6.5], ["Rh", 5.331, 3.057, 26.349], ["Rh", 1.324, 0.759, 26.349], ["Rh", 4.012, 5.355, 26.349], ["Rh", 2.668, 3.057, 26.349], ["Rh", 3.986, 0.759, 26.349], ["Rh", 1.35, 5.355, 26.349], ["Rh", 4.001, 3.821, 28.556], ["Rh", 5.319, 1.523, 28.556], ["Rh", 2.683, 6.119, 28.556], ["Rh", 1.338, 3.821, 28.556], ["Rh", 2.656, 1.523, 28.556], ["Rh", 5.345, 6.119, 28.556], ["Rh", 3.991, 0.739, 15.366], ["Rh", 2.676, 3.061, 15.358], ["Rh", 1.334, 5.372, 15.376], ["Rh", 1.33, 0.76, 15.348], ["Rh", 5.337, 3.058, 15.364], ["Rh", 4.043, 5.372, 15.378], ["Rh", 2.668, 1.535, 13.097], ["Rh", 1.346, 3.832, 13.104], ["Rh", 5.352, 6.128, 13.113], ["Rh", 5.322, 1.534, 13.099], ["Rh", 4.007, 3.833, 13.1], ["Rh", 2.69, 6.124, 13.099], ["Rh", 1.334, 2.293, 10.895], ["Rh", 5.342, 4.59, 10.886], ["Rh", 2.65, -0.005, 10.889], ["Rh", 3.998, 2.294, 10.888], ["Rh", 2.68, 4.592, 10.889], ["Rh", 5.316, -0.006, 10.887], ["Mo", 2.689, 6.083, 17.528], ["Mo", 4.015, 3.876, 17.528], ["Mo", 1.334, 3.878, 17.528], ["Mo", 5.295, 1.464, 17.528], ["Mo", 2.692, 1.479, 17.528], ["Rh", 3.991, 0.739, 19.691], ["Rh", 1.334, 5.372, 19.68], ["Rh", 2.676, 3.061, 19.699], ["Rh", 1.33, 0.76, 19.709], ["Rh", 4.043, 5.372, 19.679], ["Rh", 5.337, 3.058, 19.693], ["Rh", 2.668, 1.535, 21.959], ["Rh", 5.352, 6.128, 21.943], ["Rh", 1.346, 3.832, 21.953], ["Rh", 5.322, 1.534, 21.957], ["Rh", 2.69, 6.124, 21.958], ["Rh", 4.007, 3.833, 21.956], ["Rh", 1.334, 2.293, 24.162], ["Rh", 2.651, -0.005, 24.168], ["Rh", 5.342, 4.59, 24.17], ["Rh", 3.998, 2.293, 24.169], ["Rh", 5.316, -0.006, 24.17], ["Rh", 2.68, 4.592, 24.168]]}, "run_times": ["r²SCAN relaxation of a bulk crystal, in our DFT code, 2 runs (1 atoms): 4 s each on 8 vCPUs (AMD EPYC).", "r²SCAN relaxation of the bulk crystals on their common plane lattice, in our DFT code (1 atoms): 291 s on 16 vCPUs (Intel Xeon).", "search for the stack's forms with the learned potentials PET-MAD-XS and PET-MAD, 2 runs (65 atoms): 223 to 256 s each on 16 vCPUs (Intel Xeon).", "r²SCAN relaxation of the stack, in our DFT code, 6 runs (65 atoms): 257 to 721 s each on 16 vCPUs (AMD EPYC, Intel Xeon).", "r²SCAN single point, in our DFT code, 3 runs (30 to 65 atoms): 436 to 1,431 s each on 16 vCPUs (AMD EPYC, Intel Xeon).", "r²SCAN relaxation of one of the parted halves, in our DFT code, 2 runs (30 to 35 atoms): 85 to 95 s each on 16 vCPUs (AMD EPYC, Intel Xeon).", "PBEsol relaxation of a bulk crystal, in our DFT code (1 atoms): 9 s on 8 vCPUs (AMD EPYC).", "PBEsol single point, in our DFT code, 3 runs (30 to 65 atoms): 91 to 862 s each on 16 vCPUs (AMD EPYC, Intel Xeon).", "RPBE relaxation of a bulk crystal, in our DFT code (1 atoms): 6 s on 8 vCPUs (AMD EPYC).", "RPBE single point, in our DFT code, 3 runs (30 to 65 atoms): 115 to 462 s each on 16 vCPUs (AMD EPYC, Intel Xeon).", "r²SCAN transmission in our DFT code (125 atoms): 1,295 s on 32 vCPUs (AMD EPYC 9755).", "PBEsol transmission in our DFT code (125 atoms): 653 s on 32 vCPUs (Intel Xeon).", "LAK transmission in our DFT code (125 atoms): 775 s on 32 vCPUs (Intel Xeon)."]}